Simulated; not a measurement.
{"formula": "NbV3Ru4", "space_group": "P4/mmm", "property": "electron–phonon coupling and superconductivity", "method": {"name": "An attempt at harmonic phonons and their coupling to the electrons by linear response in r²SCAN, without spin–orbit coupling, and then at the isotropic Eliashberg equations, with an assumed μ* of 0.13, the conventional value (arXiv:cond-mat/9604124), which we take at the phonons' root mean square energy", "program": "dft", "known_error": "In our tests on 39 superconductors it gave 0.3 to 5.5 times the measured transition temperature, and typically 1.3 times, on 20 its λ was typically 1.5 times the value inferred from experiment, and a few metals that hardly superconduct, or don't, got transitions of up to 12 K."}, "notes": ["The DFT code relaxed the crystal again in r²SCAN, where its volume is the same. Linear response gave its harmonic phonons and their coupling to the electrons, on a mesh that stands for a supercell 12 Å wide. The electrons' smearing of 0.4 eV, with which the phonons were calculated, can hide a weak charge-density wave. For the sums over the Fermi surface, the phonons and their coupling were interpolated onto a much denser mesh.", "In our test, V and two compounds of Ni got three to five times their measured transitions, and other crystals that are rich in V, Cr or Ni may too.", "The remaining notes are on the crystal's structure and ground state.", "r²SCAN can give a metal moments that are too large, or that the real one lacks, and can choose the wrong order."], "caution": "Some of these results are doubtful; see the notes after them.", "values": {"electron_phonon_coupling_lambda": null, "superconducting_temperature_K": null}, "structure": {"cell": {"a": 2.946, "c": 12.925}, "sites": [["Nb", "1a", 0, 0, 0], ["V", "1b", 0, 0, 0.5], ["V", "2g", 0, 0, 0.2595], ["Ru", "2h", 0.5, 0.5, 0.1554], ["Ru", "2h", 0.5, 0.5, 0.3829]], "relaxed_in": "r²SCAN", "starting_structure": "a guess, made by putting other elements into another crystal's structure, and relaxing or resizing it with learned potentials"}, "ground_state": {"method": "r²SCAN", "program": "dft", "energy_above_hull_meV_per_atom": 10, "magnetic_order": "antiferromagnetic", "kind_of_order_is_decided_in_this_method": false}, "notes_on_the_results": {"notes": ["No value is given. The ground state has moments, which a run in PBEsol didn't keep, and this calculation is of the crystal without them.", "The run's numbers follow all the same. They may be far off.", "Coupling: λ = 0.86, with 0.89 states per eV per atom at r²SCAN's Fermi level. The phonons that couple have a logarithmic mean of 17.0 meV and a root mean square of 19.8 meV, so λ⟨ω²⟩ = 339 meV². That product goes inversely as the mass of the atoms that move, so it weighs light atoms most, and compares the strength of scattering only between crystals of like masses. The highest phonon is 42.1 meV.", "Phonons under 17.3 meV give half of λ. By wavevector, the 32% of the zone that couples most strongly gives half. The three lowest of the 24 branches give 28%. By the atoms that move, Nb gives 0.11, V gives 0.27 and Ru gives 0.48.", "Transition: the isotropic Eliashberg equations give 8.5 K with an assumed repulsion of μ* = 0.13 at the phonons' root mean square energy, 10.6 K with 0.10 and 6.6 K with 0.16. McMillan's formula gives 8.8 K, and Allen and Dynes's 9.2 K.", "The anisotropic equations, which let the gap vary over the Fermi surface as it can in a clean crystal, and follow the density of states away from the Fermi level, give 9.1 K. At a quarter of that temperature, the middle 90% of the states at the Fermi level have gaps of 1.05 to 1.71 meV, a spread of 47% of their mean.", "The coupling makes the electrons 1 + λ = 1.86 times as heavy, and with that their heat capacity over the temperature is γ = 31.16 mJ/(mol K²) per formula unit. The bands alone give a plasma energy of E = 4.4 eV and a Fermi speed of v = 0.34 × 10⁶ m/s, in the mean over directions. Without defects, the London penetration depth is then ħc√(1 + λ)/E = 61 nm. Mitrović's fit gives a superconducting gap of Δ = 1.37 meV for the isotropic transition, and so a coherence length of ħv/(πΔ(1 + λ)) = 28.3 nm.", "With an eighth of the points on the mesh for the Fermi surface, λ comes out within 1%, and the transition 0.2 K higher. The full mesh's density of states is within 3% of the converged one. The phonons' own mesh wasn't refined. At q = (0, 0, 0.5), q = (0.5, 0, 0.5) and q = (0.5, 0.5, 0.5) in the reciprocal axes of the cell that is given, where a distortion would double the primitive cell, the phonons are merely interpolated, so an instability there could be missed.", "The remaining notes are on the crystal's structure and ground state.", "The magnetic order is undecided, since the lowest states are too close to rank with confidence."]}, "run_times": {"this_property": ["r²SCAN single point, 2 runs (8 atoms): 5 s (98 k-points) and 19 s (864 k-points) on 4 vCPUs (Intel Xeon).", "r²SCAN relaxation (8 atoms, 324 k-points, 5 steps): 20 s on 4 vCPUs (Intel Xeon).", "r²SCAN DFPT electron–phonon coupling with its ground state, Boltzmann resistivity and Eliashberg equations (8 atoms, 432 k-points, 16-point q-mesh, 8,192-point fine k- and q-mesh): 9.4 min on 60 vCPUs (Intel Xeon).", "Together these used 9.4 vCPU-hours."]}}